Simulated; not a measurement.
{"formula": "Ta4Rh2N", "space_group": "Fd-3m", "property": "Bader charges", "method": {"name": "r²SCAN, with Bader's analysis of the density", "program": "our DFT code", "known_error": "In our tests on over 100 crystals, our DFT code's and VASP's mean charges of an element differed by 0.01 e in the median, and by about 0.3 e at most, in perchlorates, where our DFT code's match a calculation with all the electrons."}, "notes": ["Sites are numbered by element in the order of the structure's list, and are given only where an element's atoms differ by 0.05 e or more.", "A Bader charge is not an oxidation state: in a salt it's usually smaller, and in an alloy it also counts how the atoms share the space.", "Our own script averages the atoms' charges, and gives any maximum of the density on a bond between two like atoms of a non-metal or metalloid to those atoms.", "Electrons between the atoms, as in an electride, count as an atom's unless the density has a maximum there.", "The values leave out spin–orbit coupling."], "caution": "The crystal's structure or ground state is in some doubt; see the notes after the results.", "structure": {"origin_choice": 2, "cell": {"a": 11.842}, "sites": [["Ta", "16c", 0, 0, 0], ["Ta", "48f", 0.4426, 0.125, 0.125], ["Rh", "32e", 0.2126, 0.2126, 0.2126], ["N", "16d", 0.5, 0.5, 0.5]], "relaxed_in": "r²SCAN", "starting_structure": "a calculated one from the Alexandria database"}, "values": {"mean_charges_e": {"Ta": 1.21, "Rh": -1.49, "N": -1.88}, "charges_of_unlike_sites_e": {"Ta1": 1.17, "Ta2": 1.23}, "mean_basin_volumes_Å3": {"Ta": 14.1, "Rh": 18.6, "N": 10.3}}, "ground_state": {"method": "r²SCAN", "program": "our DFT code", "energy_above_hull_meV_per_atom": 17, "magnetic_order": "ferromagnetic"}, "notes_on_the_results": {"notes": ["The remaining notes are on the crystal's structure and ground state.", "DFT often gives a metal weak moments that the real one lacks, so this one's may not be real.", "Spin–orbit coupling takes the ground state's density of states at the Fermi level from 0.62 to 0.84 per eV per atom. So large a change may come from a sharp peak, and is then unreliable."]}, "run_times": {"this_property": ["Our DFT code, r²SCAN single point with Bader charges (28 atoms, 6×6×6 k-mesh, spin-polarised): 93 s on 16 vCPUs (Intel Xeon)."]}}